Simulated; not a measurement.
{"formula": "Ba3SrAu4", "space_group": "Im-3m", "property": "Mössbauer parameters", "of": {"nucleus": "197Au"}, "method": {"name": "r²SCAN", "program": "dft", "known_error": "Those of linear gold(I) were 11 to 38% too small, and those of square-planar gold(III) up to 1.9 mm/s off, most of all where the measured one is near zero."}, "notes": ["Spin–orbit coupling is left out, which can move the gradients at and beside Au. In our tests it moved some heavy elements' by next to nothing, and Bi's in Bi₂Se₃ by over half.", "The line was fitted to shifts from −1.47 to +2.45 mm/s, so one outside that range may be further off."], "values": {"sites": {"Au": {"isomer_shift_mm_per_s": null, "quadrupole_splitting_mm_per_s": -0.91, "Vzz_1e21_V_per_m2": -8.56, "asymmetry": 0, "Vzz_axis": "along ⟨111⟩ (towards a neighbouring Sr)"}}}, "structure": {"cell": {"a": 7.894}, "sites": [["Ba", "6b", 0, 0.5, 0.5], ["Sr", "2a", 0, 0, 0], ["Au", "8c", 0.25, 0.25, 0.25]], "relaxed_in": "r²SCAN", "starting_structure": "a calculated one from the Alexandria database"}, "ground_state": {"method": "r²SCAN", "program": "dft", "energy_above_hull_meV_per_atom": 39, "magnetic_order": "none"}, "notes_on_the_results": {"notes": ["The parameters are for atoms at rest. Velocities are for the γ ray of 77.3 keV. The splitting has the sign of eQVzz, for the ground level's tabulated quadrupole moment Q of +547 mb (Stone, IAEA, INDC(NDS)-0833, 2021).", "At Au the isomer shift comes out as +7.28 mm/s.", "By Löwdin's projections in the DFT code, Au's d orbitals hold 9.72 electrons, and dxy + dx²−y² − (dxz + dyz)/2 − dz² is −0.01, with z along the axis of Vzz. These counts move charge from anions to cations, so they compare only between sites with like neighbours, and to about 0.03 electron. A positive imbalance makes Vzz more positive, but uneven p orbitals, which aren't counted, often outweigh it.", "The isomer shift is against a source in Pt, from the density at the nucleus by a straight line that is fitted to the measured shifts of 12 sites. It misses those by nearly a fifth of their range, so the shift isn't given as a value."]}, "run_times": {"this_property": ["r²SCAN single point with electric field gradients (8 atoms, 12×12×12 k-mesh): 52 s on 4 vCPUs (Intel Xeon).", "r²SCAN single point with electric field gradients on a coarser k-mesh as a check (8 atoms, 10×10×10 k-mesh): 40 s on 4 vCPUs (Intel Xeon).", "r²SCAN single point (8 atoms, 8×8×8 k-mesh): 12 s on 4 vCPUs (AMD EPYC).", "Together these used 6.9 vCPU-minutes."]}}